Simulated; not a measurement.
{"formula": "Cu3InS4", "space_group": "Pmn2_1", "property": "orbital make-up of the electronic states", "method": {"name": "r²SCAN, with Löwdin's projections of the states", "program": "our DFT code", "known_error": "In our tests on 61 crystals, our DFT code and VASP agreed within 0.05 eV on a centre and 1 point on a share nine times in ten, but another choice of orbitals often changes a share by 10 to 60% of itself, and typically moves a centre by 0.1 eV, or by 0.3 for an early metal's d and 0.7 for a metal's p."}, "notes": ["Our DFT code projects the states on free atoms' orbitals, made orthogonal by Löwdin's method, and our own script averages over energy, so counts and shares are approximate.", "A shell's centre is the mean energy of the middle 80% of its filled states, over all its element's atoms, and its marks are the means around their 10% and 90% points. Its count includes its share of the bonds, so a formally empty shell has one too.", "Energies are from the Fermi level, and states are counted down to −12 eV, or −17 for In 5s, In 5p and S 3p. A shell may have gaps between its marks, so its centre is a mean and needn't be a level. Weight in a distant band can pull a mark far out, and the centre too.", "Densities of states are of both spins, and are converged to about 5%, except beside narrow peaks and in dips. Those at the Fermi level are averaged over about 0.1 eV, so beside a steep edge they take in its tail.", "The rest of the states lies in shells that aren't named, such as most elements' outer s, or in no orbital, as between the atoms. Most metals' empty p shells aren't projected on, so their neighbours' counts and shares take in part of that weight.", "These states are calculated without spin–orbit coupling, which would split In 5p."], "values": {"filled_shells": {"Cu 3d": {"electrons_per_atom": 9.6, "centre_eV": -2.33, "lower_mark_eV": -4.1, "upper_mark_eV": -0.8}, "In 5s": {"electrons_per_atom": 1.0, "centre_eV": -6.68, "lower_mark_eV": -13.7, "upper_mark_eV": -2.4}, "In 5p": {"electrons_per_atom": 1.5, "centre_eV": null, "lower_mark_eV": null, "upper_mark_eV": -1.2}, "S 3p": {"electrons_per_atom": 4.8, "centre_eV": -3.52, "lower_mark_eV": -5.6, "upper_mark_eV": -0.6}}, "states_at_the_fermi_level_per_eV_per_atom": 0.61, "mean_states_per_eV_per_atom_in_ranges_from_the_fermi_level": {"−1.5 to 0 eV": 0.97, "−0.3 to 0 eV": 0.74, "0 to 0.3 eV": 0.49, "0 to 1.5 eV": 0.17}, "shares_at_the_fermi_level_percent": {"S 3p": 52, "Cu 3d": 42, "In 5p": 1, "the rest": 4}, "states_at_the_fermi_level_per_eV_per_atom_of_its_element": {"Cu 3d": 0.68, "In 5s": 0.011, "In 5p": 0.072, "S 3p": 0.63}}, "structure": {"cell": {"a": 7.503, "b": 6.481, "c": 6.295}, "sites": [["Cu", "2a", 0, 0.1728, 0], ["Cu", "4b", 0.2496, 0.6644, 0.001], ["In", "2a", 0, 0.8379, 0.5007], ["S", "2a", 0, 0.1961, 0.6428], ["S", "2a", 0, 0.839, 0.1055], ["S", "4b", 0.2342, 0.3435, 0.144]], "relaxed_in": "r²SCAN", "starting_structure": "a calculated one from the Alexandria database"}, "ground_state": {"method": "r²SCAN", "program": "our DFT code", "energy_above_hull_meV_per_atom": 11, "magnetic_order": "none"}, "notes_on_the_results": {"notes": ["Part of In 5p lies far down, among the s bands, which pull its lower mark down to −13.4 eV, and can pull its centre too, which comes out at −6.31 eV, so neither is given as a value.", "Within 1.5 eV of the Fermi level the density of states, per eV and atom and averaged over about 0.1 eV, is highest (1.21) at −0.65 eV. It stays above half of that from −2.53 to +0.03 eV, which reaches beyond those 1.5 eV. Within 1.5 eV of the Fermi level it is lowest (0.000) at +1.40 eV.", "The remaining notes are on the crystal's structure and ground state.", "Another structure of this formula, one built by analogy with a form of Cu₃SnS₄, in space group I-42m, lies 8 meV per atom below the crystal."]}, "run_times": {"this_property": ["Our DFT code, r²SCAN single point with density of states (16 atoms, 180 k-points, 990-point k-mesh for the density of states): 1.9 min on 16 vCPUs (Intel Xeon)."]}}